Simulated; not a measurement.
{"formula": "Ru4Al3B2", "space_group": "P4/mmm", "property": "dilute substitutional solute", "of": {"solute": "Cu"}, "method": {"name": "r²SCAN supercell, relaxed in a fixed cell and corrected for its strain", "program": "dft", "known_error": "In pure non-magnetic metals, plain r²SCAN missed 22 measured heats of solution by 0.13 eV on average and up to 0.5, 32 changes of volume by 0.6 Å³ and up to 3.8, with transition metals' the worst, and 18 bindings with a vacancy by 0.07 eV and up to 0.2, and all three heats at saturation were 0.3 to 0.7 eV too high; no compound was checked."}, "notes": ["One atom of Cu took the place of one of Al or Ru or B in a supercell of 72 atoms that repeats every 10.3 Å, and the atoms were relaxed in the fixed cell. Each of six unlike sites was calculated.", "An element's sites are numbered in the order in which the structure lists them."], "values": {"replaces": "Al", "site": ["Al", "4o", 0.1536, 0.5, 0.5], "heat_of_solution_from_its_element_eV": 0.31, "chemical_potential_of_the_replaced_atom_for_that_heat_from_its_element_eV": -1.45, "heat_of_solution_at_saturation_eV": 0.31, "change_of_volume_Å3_per_solute_atom": -1.0}, "structure": {"cell": {"a": 8.484, "c": 2.926}, "sites": [["Ru", "4j", 0.3239, 0.3239, 0], ["Ru", "4l", 0.2551, 0, 0], ["Al", "1b", 0, 0, 0.5], ["Al", "1d", 0.5, 0.5, 0.5], ["Al", "4o", 0.1536, 0.5, 0.5], ["B", "4k", 0.1942, 0.1942, 0.5]], "relaxed_in": "r²SCAN", "starting_structure": "a calculated one from the Materials Project"}, "ground_state": {"method": "r²SCAN", "program": "dft", "energy_above_hull_meV_per_atom": 0, "magnetic_order": "none"}, "notes_on_the_results": {"notes": ["Its heat of solution on Al3 is 0.31 eV, counted from fcc Cu (space group Fm-3m). That is for the growth of the host that favours the solute most, with a chemical potential, counted from the element at 0 K, of −1.45 eV for Al, in equilibrium with elemental Ru and solid RuB (structure by analogy). The heat would be 0.41 eV on Al1, 0.55 eV on Ru1, 0.55 eV on Al2, 0.79 eV on Ru2 and 2.31 eV on B, in the growth that favours each. So those differences needn't be site preferences. The Cu prefers the site of Al3 to that of Ru1 by 1.16 eV where the host is grown poorest in Al, the site of Ru1 to that of Al3 by 0.51 eV where it is poorest in Ru, and the site of Al3 to that of Ru1 by 1.13 eV where it is poorest in B. None of the compounds of Cu that were calculated would form first in that growth, so the heat at saturation is the same. The higher the heat at saturation, the less dissolves.", "With the Cu on Al3, relaxing moves the nearest atoms: 8 Ru by 0.01 Å outwards on average; 4 Al by 0.03 Å inwards on average; 2 B by 0.01 Å inwards. The Cu ends 0.17 Å off the site, and as nearest neighbours has 4 Al at 2.39 to 3.10 Å, 8 Ru at 2.63 to 2.81 Å and 2 B at 2.63 Å. By the cell's stress and the host's bulk modulus, each atom of Cu would shrink the crystal by 1.0 Å³, or 8% of a mean atom's volume. The Cu has next to no moment.", "On Al1 the Cu would change the volume by −2.1 Å³, and has 4 B at 2.28 Å and 8 Ru at 2.66 Å. On Ru1 it would change the volume by −2.3 Å³, and has 2 B at 2.20 Å and 6 Al at 2.59 Å. On Al2 it would change the volume by −1.4 Å³, and has 8 Ru at 2.56 Å and 6 Al at 2.94 Å. On Ru2 it would change the volume by +0.3 Å³, and has 4 B at 2.36 Å, 2 Ru at 2.70 Å and 6 Al at 2.75 to 2.80 Å. On B it would change the volume by +8.0 Å³, and has 3 Al at 2.27 to 2.66 Å and 6 Ru at 2.35 to 2.39 Å.", "No site between the atoms was calculated. Each cell was relaxed again after the Cu had been pushed 0.3 Å off its place, so that no symmetry could hold it. That gained no more than 0.02 eV. A lower form may still have been missed. Zero-point motion and the entropy of vibrations are left out."]}, "run_times": {"this_property": ["Choice of a supercell: 2 s on 16 vCPUs (AMD EPYC).", "r²SCAN single point, 15 runs: from 11 s (18 atoms, 768 k-points) to 3.1 min (72 atoms, 192 k-points) on 16 vCPUs (AMD EPYC), summing to 16 min.", "r²SCAN relaxation in a fixed cell, 18 runs (72 atoms, 3×3×3 k-mesh): from 24 s (4 steps) to 78 s (5 steps) on 16 vCPUs (AMD EPYC), summing to 14 min.", "Together these used 8.2 vCPU-hours.", "Its runs, timed or not, include those on the perfect crystal, but not any shared ones behind its elements' energies and its competing phases."]}}